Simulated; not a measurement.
{"formula": "CaZn4Al2", "space_group": "I4/mmm", "property": "Bader charges", "method": {"name": "r²SCAN, with Bader's analysis of the density", "program": "our DFT code", "known_error": "In our tests on over 100 crystals, our DFT code's and VASP's mean charges of an element differed by 0.01 e in the median, and by about 0.3 e at most, in perchlorates, where our DFT code's match a calculation with all the electrons."}, "notes": ["A Bader charge is not an oxidation state: in a salt it's usually smaller, and in an alloy it also counts how the atoms share the space.", "Our own script averages the atoms' charges, and gives any maximum of the density on a bond between two like atoms of a non-metal or metalloid to those atoms.", "Electrons between the atoms, as in an electride, count as an atom's unless the density has a maximum there."], "values": {"mean_charges_e": {"Ca": 1.34, "Zn": -0.58, "Al": 0.48}, "mean_basin_volumes_Å3": {"Ca": 13.5, "Zn": 19.1, "Al": 14.6}}, "structure": {"cell": {"a": 6.771, "c": 5.198}, "sites": [["Ca", "2a", 0, 0, 0], ["Zn", "8h", 0.3076, 0.3076, 0], ["Al", "4d", 0, 0.5, 0.25]], "relaxed_in": "r²SCAN", "starting_structure": "a calculated one from the Alexandria database"}, "ground_state": {"method": "r²SCAN", "program": "our DFT code", "energy_above_hull_meV_per_atom": 113, "magnetic_order": "none"}, "run_times": {"this_property": ["Our DFT code, r²SCAN single point with Bader charges (7 atoms, 720 k-points): 19 s on 4 vCPUs (Intel Xeon)."]}}